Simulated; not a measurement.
{"formula": "Zr5Zn2Bi", "space_group": "I4/mcm", "property": "plasma frequency and Fermi velocity", "method": {"name": "r²SCAN", "program": "The DFT code and BoltzTraP2 26.3.1", "known_error": "In our tests on 28 metals, its plasma frequencies missed the measured ones by 13% in the median and were mostly too high, most of all in the magnets Fe and FeSn, at 1.7 and 2.6 times the measured."}, "notes": ["BoltzTraP2 interpolated the bands from 2767 irreducible k-points. The sums over the Fermi surface are at 300 K, without spin–orbit coupling. The plasma frequency is Drude's, unscreened. All electrons are taken to have one mean free path λ, which isn't calculated. Correlations that make electrons heavier are left out.", "These are the figures of the magnetic order that is given, and can change much with that order.", "The remaining notes are on the crystal's structure and ground state.", "r²SCAN can give a metal moments that are too large, or that the real one lacks, and can choose the wrong order."], "values": {"plasma_frequency_eV": 2.05, "rms_fermi_velocity_1e5_m_per_s": 2.4, "resistivity_times_mean_free_path_1e-16_ohm_m2": 31.1, "lowest_plasma_frequency_eV": 1.99, "highest_plasma_frequency_eV": 2.16, "resistivity_times_mean_free_path_along_best_axis_1e-16_ohm_m2": 29.0, "resistivity_times_mean_free_path_along_worst_axis_1e-16_ohm_m2": 32.3, "spin_polarisation_of_current_percent": 23}, "structure": {"cell": {"a": 7.292, "c": 12.924}, "sites": [["Zr", "4c", 0, 0, 0], ["Zr", "16l", 0.1616, 0.6616, 0.1447], ["Zn", "8h", 0.3701, 0.8701, 0], ["Bi", "4a", 0, 0, 0.25]], "relaxed_in": "r²SCAN", "starting_structure": "a calculated one from the Alexandria database"}, "ground_state": {"method": "r²SCAN", "program": "dft", "energy_above_hull_meV_per_atom": 53, "magnetic_order": "ferromagnetic"}, "notes_on_the_results": {"notes": ["The plasma frequency is 1.99 eV in the ab plane and 2.16 along c, with a root mean square of 2.05.", "The resistivity times λ is 32.3 × 10⁻¹⁶ Ω m² in the ab plane and 29.0 along c, with a harmonic mean of 31.1.", "The mean plasma frequency is 1.61 eV for the majority spin and 1.27 eV for the minority spin, which add in squares. In these sums the two spins have 0.25 and 0.34 states per eV and atom, with root-mean-square velocities of 2.90 and 1.96 × 10⁵ m/s. With one relaxation time, the current's spin polarisation is 23%, in favour of the majority spin."]}, "run_times": {"this_property": ["r²SCAN single point with band energies, 16 runs (16 atoms, 256 k-points, spin-polarised): from 18 s (bands at 30 k-points) to 2.9 min (bands at 553 k-points) on 16 vCPUs, summing to 27 min.", "BoltzTraP2, band interpolation and Boltzmann transport, 6 runs (16 atoms): from 8 s (21 bands, 30 irreducible k-points) to 1.7 min (22 bands, 2,767 irreducible k-points) on 4 vCPUs (AMD EPYC), summing to 2.7 min.", "Together these used 7.3 vCPU-hours."]}}